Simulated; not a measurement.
{"formula": "AgSc5Te8", "space_group": "F-43m", "property": "relaxed structure and formation energy", "method": {"name": "r²SCAN+rVV10", "program": "dft"}, "notes": ["A learned potential took the relaxation's first steps, and DFT finished it. No distortion of lower symmetry was looked for, except any that an order of spins or orbitals brings, so the crystal may be unstable against one.", "The values with spin–orbit coupling rest on a further run, with no atom moved. All the others leave it out.", "The hull is built from a list of measured and predicted phases of these elements, in the same method. Most of those were relaxed by a learned potential and then loosely by DFT, which in a few left the potential's cell as it was.", "In our tests the cohesive energies of 22 transition metals missed by 0.4 eV per atom on average, and a compound carries its elements' errors in proportion.", "A label such as Sc1 counts that element's sites, in the structure's order.", "The formation energy is relative to fcc Ag, hcp Sc (ferromagnetic in r²SCAN+rVV10, unlike the real metal; the moments lower that metal by about 40 meV per Sc atom) and trigonal Te.", "Our list of phases has no other structure of this formula, so none was compared.", "r²SCAN+rVV10 puts Cu's and Ag's filled d levels too high, so such a compound's gap is typically 0.6 to 1.1 eV too narrow, and can close.", "With spin–orbit coupling a gap in r²SCAN+rVV10 is usually too narrow, so it needn't be nearer the real one than the gap without."], "values": {"formation_energy_eV_per_atom": -1.231, "energy_above_hull_meV_per_atom": 65, "cohesive_energy_eV_per_atom": 4.39, "band_gap_eV": 0.98, "gap_is_direct": true, "least_direct_gap_eV": 0.98, "density_g_per_cm3": 5.12, "volume_Å3_per_atom": 31.38, "magnetic_order": "none", "formation_energy_with_spin_orbit_eV_per_atom": -1.222, "band_gap_with_spin_orbit_eV": 0.77, "least_direct_gap_with_spin_orbit_eV": 0.77, "dimensions_of_bonding": 3, "is_polar": false, "nearest_neighbours_Å": {"Ag–Te": 2.75, "Sc–Te": 2.78}, "neighbours": {"Ag": "4 Te at 2.75 Å [AgTe₄ tetrahedron]", "Sc1": "4 Te at 2.78 Å [ScTe₄ tetrahedron]", "Sc2": "6 Te (3 at 2.87 and 3 at 2.99 Å) [ScTe₆ octahedron, angles 84 to 93°]", "Te1": "4 Sc (1 at 2.78 and 3 at 2.99 Å)", "Te2": "1 Ag at 2.75 Å and 3 Sc at 2.87 Å"}, "lowest_mixture_of_other_formulas": [{"formula": "Sc2Te3", "space_group": "Fddd", "share_of_atoms": 0.893, "formation_energy_eV_per_atom": -1.442, "structure_is_from": "the Materials Project"}, {"formula": "Ag2Te", "space_group": "P2_1/c", "share_of_atoms": 0.107, "formation_energy_eV_per_atom": -0.081, "structure_is_from": "the Materials Project"}], "energy_above_that_mixture_meV_per_atom": 65}, "structure": {"cell": {"a": 12.068}, "sites": [["Ag", "4a", 0, 0, 0], ["Sc", "4c", 0.25, 0.25, 0.25], ["Sc", "16e", 0.6305, 0.6305, 0.6305], ["Te", "16e", 0.3831, 0.3831, 0.3831], ["Te", "16e", 0.8686, 0.8686, 0.8686]], "relaxed_in": "r²SCAN+rVV10", "before_relaxation": {"source": "a calculated one from the Alexandria database", "space_group": "F-43m", "cell": {"a": 12.157}, "sites": [["Ag", "4a", 0, 0, 0], ["Sc", "4c", 0.25, 0.25, 0.25], ["Sc", "16e", 0.6306, 0.6306, 0.6306], ["Te", "16e", 0.3832, 0.3832, 0.3832], ["Te", "16e", 0.8682, 0.8682, 0.8682]]}}, "notes_on_the_results": {"notes": ["Through its 4 Te, Ag shares corners with 12 Sc. Through its 4 Te, Sc1 shares corners with 12 Sc (Sc–Te–Sc 121°). Through its 6 Te, Sc2 shares edges with 6 Sc, and corners with 3 Ag and 3 Sc (Sc–Te–Sc 121°).", "No moments survive from a start with parallel spins.", "The band gap is direct, at Γ."], "on_the_method": {"known_error": "On compounds with a large volume per atom in our tests, it missed measured formation enthalpies by 0.06 eV per atom and volumes by 1.7% on average. Its competing phases and elements may have used any of our builds. Put on one zero, their energies agreed within 0.13 meV per atom in nine of ten, but about one magnetic run in fifty ended in another state."}}, "run_times": {"relaxation_and_ground_state": ["The learned potential PET-MAD, first guess at the structure, which DFT may not use (14 atoms): 21 s on 4 vCPUs (AMD EPYC).", "r²SCAN+rVV10 single point, 4 runs (14 atoms): from 6 s (3×3×3 k-mesh) to 19 s (3×3×3 k-mesh, spin-polarised) on 4 vCPUs (AMD EPYC), summing to 54 s.", "r²SCAN+rVV10 relaxation (14 atoms, 3×3×3 k-mesh, 5 steps): 18 s on 4 vCPUs (AMD EPYC).", "r²SCAN+rVV10 relaxation (14 atoms, 4×4×4 k-mesh, 2 steps): 10 s on 16 vCPUs (AMD EPYC).", "r²SCAN+rVV10 single point with band energies (14 atoms, 4×4×4 k-mesh, bands at 32 k-points): 13 s on 16 vCPUs (AMD EPYC).", "r²SCAN+rVV10 single point with band energies (14 atoms, 4×4×4 k-mesh, bands at 2 k-points): 9 s on 4 vCPUs (AMD EPYC).", "r²SCAN+rVV10+SOC single point with band energies, 2 runs (14 atoms, 3×3×3 k-mesh): 13 s (with a search for the band edges over many further k-points) and 14 s (bands at 6 k-points) on 16 vCPUs (AMD EPYC).", "Together these used 20 vCPU-minutes."]}}